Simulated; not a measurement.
{"material": "amorphous Al₀.₈Sr₀.₂O₁.₀₂N₀.₂₅ on InP", "family": "amorphous insulators on silicon, germanium and other cubic channels", "design": {"channel": "InP", "host": "Al", "guest": "Sr", "share": 0.2, "nitrogen": 0.2}, "what": "band alignment of amorphous Al₀.₈Sr₀.₂O₁.₀₂N₀.₂₅ and InP(001), as the mean of 10 stacks", "method": "A stack is periodic, with two abrupt interfaces on InP(001), and has no native oxide, interlayer or hydrogen. No fixed charge is added. Both of the channel's faces end in In. The insulator has just enough extra anions to take the electrons of the faces' cut bonds. The insulator was melted and quenched between the faces by the learned potential PET-MAD, with every mass set to 25 u, under restraints that keep the channel whole, its back bonds free of anions, the anions apart and the film unpolarised. Then r²SCAN relaxed it for up to about eight steps at one k-point, with the channel's inner planes held, and lined up the two sides by the potentials at their atoms. The insulator's edges are medians over 6 cells of the glass alone, which PET-MAD quenched and r²SCAN relaxed. They are from PBE0 with 1/ε∞ of exact exchange, in one snapshot of PET-MAD's zero-point and 300 K vibrations. The channel's edges are HSE06's at r²SCAN's lattice, with the valence edge raised as spin–orbit coupling raises r²SCAN's. The code is our DFT code, but for the channel's lattice and spin–orbit shift and the glass's ε∞, which are VASP's. VASP is version 6.6.1, in our patched build r9 for the channel, and our patched build r10 for the permittivity. Stacks and cells of the glass are tested by their structures, with limits of our own, and those that fail are left out of the means. A stack fails if no chain of bonds leads through its insulator, if it holds a molecule of N₂, or if it partly crystallised. A cell of the glass fails for either of the last two reasons, and also counts as partly crystallised if neighbouring cations' bond-order vectors q₆ overlap by over 0.5 on average. One with a bond between two anions is also run in r²SCAN on 2×2×2 k-points, and fails unless it has a gap of at least 0.5 eV there. Any that fail several tests are counted under only one. The method's own check against measurements was made without these tests. In 1 of the 6 cells of the glass that count, the relaxation stopped with a force of over 0.1 eV/Å left. The largest is 0.88 eV/Å. PET-MAD gives forces in two ways, as the gradient of its energy and by a quicker direct prediction, which needn't agree with it. The glass alone was quenched with the gradient. The stacks, and the glasses in the method's own check against measurements, were quenched with the direct forces. On average, the middles of the stacks' films are 91% as dense as the glass. The optical permittivity is from r²SCAN in VASP.", "check_against_measurements": {"summary": "This method failed its check, against internal photoemission from one group on 12 channels and photoemission from seven groups on silicon. Between channels, a change in the insulator's conduction edge over the channel's valence edge was 0.68 eV off (root mean square), where 0.5 was allowed and predicting no change gives 0.70. A change of insulator was 0.69 eV off for electrons, against 0.64, and 0.87 for holes, against 0.92. Without silica, both were about twice as far off as predicting no change. Against internal photoemission, the conduction edges of insulators other than silica lay 0.5 eV too low on silicon, on average, and 0.5 eV too high on germanium. Barriers for holes were 0.7 eV too high on average, and Al₂O₃'s and HfO₂'s on silicon 0.9 to 2.3 eV too high. Nine of the alloy channels weren't compared, SiGe among them. The channel's gap, which the barrier for electrons subtracts, is unchecked, as are the density, the permittivity and the bonds.", "properties": {}}, "caveats": ["The potential feels no long-range field, and it sets where the ions near the interface end up, and so the interface's dipole. Melting eight pairs again in r²SCAN moved their mean barriers by up to 0.7 eV, and the standard errors leave that out.", "A stack has a gap if r²SCAN gives it over 0.3 eV at its one k-point. The others are averaged in, and the mean is unsound if they are the majority.", "By our own rule, a cell is partly crystallised if its cations' strongest Bragg peak is over half a perfect crystal's. Glassy ones have 0.15 to 0.4 of it, and some lie between.", "The hybrid's gaps of these glasses can miss those of real films by about 2 eV either way. Silica's is 9.9 eV against a measured 8.9 (Afanas'ev and Stesmans, 2000)."], "against_photoemission": "This very pair wasn't compared. In the check's Al₂O₃ on InP, the insulator's conduction edge over the channel's valence edge is within 0.1 eV of one group's measured value, and the barrier for holes is 1.08 eV above what follows from that group's gap of the insulator. Nitrogen moves the valence edge, and this design may miss by another amount.", "percent_of_stacks_with_a_gap": 80.0, "channel_gap_ev": 1.329, "values": {"electron_barrier_ev": 2.423, "hole_barrier_ev": 1.867, "insulator_gap_ev": 5.619, "density_g_cm3": 3.306, "optical_permittivity": 3.032}, "standard_errors_of_sampling": {"electron_barrier_ev": 0.265, "hole_barrier_ev": 0.149, "insulator_gap_ev": 0.222, "density_g_cm3": 0.017, "optical_permittivity": 0.014}, "standard_deviation_between_stacks_ev": 0.386, "with_the_glass_edges_from": {"r2scan": {"electron_barrier_ev": 1.818, "hole_barrier_ev": 0.314}, "hse06": {"electron_barrier_ev": 2.011, "hole_barrier_ev": 0.992}, "dielectric_dependent_pbe0_at_rest": {"electron_barrier_ev": 2.593, "hole_barrier_ev": 1.847}}, "tests_of_the_structures": {"stacks": {"calculated": 10, "passed": 10}, "cells_of_the_glass": {"calculated": 6, "passed": 6}}, "definitions": "The barrier for holes is the channel's valence edge less the insulator's, and that for electrons is the insulator's conduction edge less the channel's. By our own rule, the glass's valence edge passes over one filled level for every 20 anions, which in oxides usually puts it 0.2 to 0.7 eV under the highest, and with nitrogen can put it further. Its conduction edge passes over up to as many empty levels that are spread over fewer than ten atoms.", "run_times": ["r²SCAN and HSE06 on the channel's crystal in our DFT code (8 atoms): 28 s on 16 vCPUs (AMD EPYC).", "melt and quench of the insulator on the channel with PET-MAD, 10 runs (269 atoms): 1,172 to 1,693 s each on 16 vCPUs (AMD EPYC, Intel Xeon).", "r²SCAN relaxation of the stack in our DFT code, 10 runs (269 atoms): 198 to 366 s each on 16 vCPUs (AMD EPYC, Intel Xeon).", "melt, quench and vibrations of the glass with PET-MAD, on its energy's gradient, 6 runs (125 atoms): 3,577 to 3,796 s each on 4 vCPUs (AMD EPYC).", "r²SCAN relaxation of the glass in our DFT code, 6 runs (125 atoms): 117 to 404 s each on 16 vCPUs (AMD EPYC).", "levels of the glass in our DFT code, once with HSE06 and twice with dielectric-dependent PBE0, 6 runs (125 atoms): 162 to 287 s each on 16 vCPUs (AMD EPYC, Intel Xeon)."]}